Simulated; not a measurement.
{"formula": "Pd2TiSb", "space_group": "P4/mmm", "property": "orbital make-up of the electronic states", "method": {"name": "r²SCAN, with Löwdin's projections of the states", "program": "our DFT code", "known_error": "In our tests on 61 crystals, our DFT code and VASP agreed within 0.05 eV on a centre and 1 point on a share nine times in ten, but another choice of orbitals often changes a share by 10 to 60% of itself, and typically moves a centre by 0.1 eV, or by 0.3 for an early metal's d and 0.7 for a metal's p."}, "notes": ["Our DFT code projects the states on free atoms' orbitals, made orthogonal by Löwdin's method, and our own script averages over energy, so counts and shares are approximate.", "A shell's centre is the mean energy of the middle 80% of its filled states, over all its element's atoms, and its marks are the means around their 10% and 90% points. Its count includes its share of the bonds, so a formally empty shell has one too.", "Energies are from the Fermi level, and states are counted down to −12 eV, or −17 for Ti 3d, Sb 5s and Sb 5p. A shell may have gaps between its marks, so its centre is a mean and needn't be a level. Weight in a distant band can pull a mark far out, and the centre too.", "Densities of states are of both spins, and are converged to about 5%, except beside narrow peaks and in dips. Those at the Fermi level are averaged over about 0.1 eV, so beside a steep edge they take in its tail.", "The rest of the states lies in shells that aren't named, such as most elements' outer s, or in no orbital, as between the atoms. Most metals' empty p shells aren't projected on, so their neighbours' counts and shares take in part of that weight.", "These states are calculated without spin–orbit coupling, which would split Sb 5p."], "structure": {"cell": {"a": 4.023, "c": 4.115}, "sites": [["Pd", "2e", 0, 0.5, 0.5], ["Ti", "1a", 0, 0, 0], ["Sb", "1c", 0.5, 0.5, 0]], "relaxed_in": "r²SCAN", "starting_structure": "a calculated one from the Alexandria database"}, "values": {"filled_shells": {"Pd 4d": {"electrons_per_atom": 9.3, "centre_eV": -3.33, "lower_mark_eV": -5.1, "upper_mark_eV": -1.5}, "Ti 3d": {"electrons_per_atom": 2.8, "centre_eV": -2.07, "lower_mark_eV": -5.2, "upper_mark_eV": -0.2}, "Sb 5s": {"electrons_per_atom": 1.6, "centre_eV": -10.18, "lower_mark_eV": -11.4, "upper_mark_eV": -3.0}, "Sb 5p": {"electrons_per_atom": 3.5, "centre_eV": -4.28, "lower_mark_eV": -6.3, "upper_mark_eV": -0.9}}, "states_at_the_fermi_level_per_eV_per_atom": 0.51, "mean_states_per_eV_per_atom_in_ranges_from_the_fermi_level": {"−1.5 to 0 eV": 0.7, "−0.3 to 0 eV": 0.61, "0 to 0.3 eV": 0.53, "0 to 1.5 eV": 0.89}, "shares_at_the_fermi_level_percent": {"Ti 3d": 57, "Pd 4d": 23, "Sb 5p": 6, "the rest": 14}, "states_at_the_fermi_level_per_eV_per_atom_of_its_element": {"Pd 4d": 0.23, "Ti 3d": 1.16, "Sb 5s": 0.003, "Sb 5p": 0.12}}, "ground_state": {"method": "r²SCAN", "program": "our DFT code", "energy_above_hull_meV_per_atom": 129, "magnetic_order": "none"}, "notes_on_the_results": {"notes": ["Within 1.5 eV of the Fermi level the density of states, per eV and atom and averaged over about 0.1 eV, is highest (1.37) at +1.05 eV. It stays above half of that from +0.33 to +1.28 eV. Within 1.5 eV of the Fermi level it is lowest (0.43) at +1.45 eV."]}, "run_times": {"this_property": ["Our DFT code, r²SCAN single point with density of states (4 atoms, 9×9×9 k-mesh, 16×16×16 k-mesh for the density of states): 52 s on 4 vCPUs (Intel Xeon)."]}}